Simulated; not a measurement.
{"material": "amorphous Hf₆₁Al₂₂Sc₉Y₈ oxynitride with 9% N", "family": "amorphous high-κ oxides", "design": {"base": "Hf", "second": "Y", "second_percent": 8, "third": "Al", "third_percent": 22, "fourth": "Sc", "fourth_percent": 9, "nitrogen": 9}, "nominal_atomic_percent": {"Al": 8.07, "Hf": 22.37, "N": 5.7, "O": 57.63, "Sc": 3.3, "Y": 2.93}, "method": "One cell of this glass, which learned potentials quenched from the melt and DFT then relaxed. One cell's values scatter about the glass's. Springs kept the hot anions from pairing. So fast a quench leaves more disorder than a real glass has, and the composition may really crystallise or unmix. VASP then calculated the cells in r²SCAN+rVV10 at one k-point, without spin. A cell counts as relaxed if no force is over 0.15 eV/Å. A learned potential proposes how the ions follow a strain or a field, and directions in which it slides are pinned. That can leave one cell's modulus a fifth too high. The moduli are Voigt's averages, an upper bound. Neighbours are counted within 1.32 times the cation's usual distance to its three nearest anions, and their means are over the cations. The mean bond length averages each kind of bond's median. The formation energy is from the elements' crystals and molecules, whose runs had their own cutoff and k-meshes, with no correction. The electrons' responses are plain r²SCAN's. The spectrum is of independent electrons on a finer mesh, with the empty bands raised by HSE06's shift. Tauc's line is fitted where α is 30,000 to 200,000 per cm, and no gap is given where it ends well below the cells' lowest transitions. The index is at 633 nm, from ε∞ in a finite field, with that spectrum's dispersion.", "check_against_measurements": {"summary": "Against measurements on dense films and bulk glasses of oxides and oxynitrides, this method's mean error, and its root-mean-square error in a change, were: density 1% low and 5% (45 cases); Young's modulus 18% low and 21% (29 cases); index 1% high and 3% (34 cases); dielectric constant κ 3% low and 37% (76 cases); Tauc gap 13% low and 23% (31 cases, and 1 with no value). Over amorphous materials of all sorts, they were 1% high and 2% for 50 bond lengths, and 1% high and 13% for 53 coordination numbers. No formation energy or thermal conductivity was compared.", "properties": {"density": {"bar": "met", "least_change_taken_as_resolved": "12%"}, "Young's modulus": {"bar": "missed, with an error in a change of 21% (23% among films), against a bar of 11% and 64% for predicting no change", "least_change_taken_as_resolved": "26%"}, "refractive index": {"bar": "missed, with an error in a change of 4.1% among films, against a bar of 3.5% and 19% for predicting no change", "least_change_taken_as_resolved": "7%"}, "dielectric constant κ": {"bar": "missed, with an error in a change of 37% (45% among films), against a bar of 15% and 90% for predicting no change", "least_change_taken_as_resolved": "57%"}, "Tauc gap": {"bar": "missed, with an error in a change of 23%, against a bar of 9% and 39% for predicting no change", "least_change_taken_as_resolved": "26%"}, "mean bond length": {"bar": "missed, with an error in a change of 2.7% among films, against a bar of 2% and 22% for predicting no change", "least_change_taken_as_resolved": "4%"}, "mean coordination number": {"bar": "missed, with an error in a change of 13% (15% among films), against a bar of 10% and 69% for predicting no change", "least_change_taken_as_resolved": "17%"}}}, "atoms_in_the_cell": {"Al": 8, "Hf": 23, "N": 6, "O": 58, "Sc": 3, "Y": 3}, "density_g_per_cm3": 7.762, "youngs_modulus_gpa": 164.513, "mean_coordination": 5.892, "mean_bond_length_angstrom": 2.078, "formation_energy_ev_per_atom": -3.455, "static_dielectric_constant": 17.091, "refractive_index": 2.073, "tauc_gap_ev": 4.602, "bulk_modulus_gpa": 143.673, "shear_modulus_gpa": 62.832, "electronic_dielectric_constant": 4.161, "hse06_gap_between_levels_at_gamma_ev": 4.711, "failures": [], "structure_from_the_learned_potential": {"cubic_cell_side_angstrom": 10.729, "positions_angstrom": {"Al": [[1.35, 0.108, 0.136], [5.396, 6.334, 9.968], [1.79, 10.605, 7.891], [2.901, 0.18, 4.322], [0.259, 4.705, 2.986], [1.098, 2.104, 2.741], [3.87, 9.592, 9.866], [0.932, 8.247, 9.583]], "Hf": [[4.887, 0.349, 7.254], [3.931, 1.361, 1.32], [3.164, 7.438, 7.468], [6.395, 7.808, 5.582], [0.354, 1.843, 5.944], [0.432, 9.503, 4.707], [8.23, 9.632, 2.851], [3.239, 7.285, 4.187], [4.835, 4.086, 7.587], [9.466, 0.178, 8.746], [0.467, 5.923, 6.265], [3.163, 4.908, 1.658], [7.946, 0.096, 5.888], [2.541, 2.552, 9.202], [7.366, 0.566, 0.37], [8.628, 2.002, 3.153], [8.329, 4.249, 5.514], [9.757, 2.767, 0.151], [1.033, 7.478, 1.706], [5.432, 1.962, 4.404], [9.301, 7.034, 3.947], [8.599, 6.437, 0.713], [4.947, 8.506, 1.674]], "N": [[10.288, 3.026, 2.217], [10.521, 7.655, 5.446], [2.476, 6.167, 5.877], [2.368, 9.153, 4.179], [1.324, 1.155, 4.25], [2.725, 0.414, 9.63]], "O": [[2.95, 4.268, 8.274], [8.196, 9.817, 9.992], [7.26, 6.917, 9.944], [9.538, 4.935, 7.098], [1.869, 1.147, 1.49], [7.136, 3.384, 4.006], [1.927, 3.707, 2.953], [7.418, 5.081, 1.477], [9.377, 2.631, 4.958], [6.574, 9.83, 1.663], [7.967, 8.764, 4.683], [5.986, 4.612, 9.333], [2.72, 8.246, 9.371], [9.988, 5.147, 4.464], [7.054, 0.677, 3.843], [4.201, 0.715, 3.195], [5.412, 10.03, 8.972], [3.141, 7.503, 1.991], [6.174, 9.667, 6.38], [4.968, 3.043, 2.495], [1.489, 6.155, 3.3], [9.423, 0.088, 4.345], [8.355, 1.739, 9.658], [10.63, 0.978, 10.363], [9.313, 1.24, 7.03], [4.588, 6.38, 8.332], [1.469, 1.69, 7.688], [8.017, 7.668, 2.211], [3.239, 9.67, 7.324], [10.102, 6.052, 2.118], [3.952, 5.351, 3.512], [8.939, 0.403, 1.762], [5.065, 8.015, 10.512], [8.428, 9.665, 7.499], [1.158, 9.137, 0.538], [4.911, 5.581, 0.861], [7.808, 2.483, 1.273], [0.795, 3.396, 9.969], [9.298, 4.754, 10.173], [0.435, 9.708, 8.766], [5.581, 1.42, 0.187], [1.719, 5.764, 0.572], [10.278, 8.635, 2.887], [7.538, 6.083, 4.703], [5.397, 7.595, 3.52], [6.836, 4.304, 6.84], [3.954, 0.9, 5.562], [6.43, 1.438, 6.242], [1.02, 6.761, 8.186], [10.473, 7.2, 10.507], [4.521, 2.199, 8.206], [0.748, 10.474, 6.401], [7.142, 7.203, 7.306], [1.069, 3.786, 5.822], [4.441, 7.706, 5.877], [3.939, 10.034, 0.928], [3.448, 3.223, 0.362], [4.525, 3.561, 5.576]], "Sc": [[7.019, 8.767, 8.668], [2.774, 4.308, 4.929], [0.581, 5.358, 9.685]], "Y": [[6.105, 5.294, 3.162], [6.043, 3.551, 0.485], [7.875, 5.413, 8.394]]}}, "structure_relaxed_by_dft": {"cubic_cell_side_angstrom": 10.705, "positions_angstrom": {"Al": [[1.343, 0.11, 0.131], [5.391, 6.325, 9.946], [1.801, 10.593, 7.878], [2.904, 0.178, 4.313], [0.264, 4.694, 2.976], [1.099, 2.107, 2.724], [3.87, 9.57, 9.85], [0.921, 8.221, 9.555]], "Hf": [[4.893, 0.376, 7.253], [3.918, 1.364, 1.329], [3.138, 7.422, 7.469], [6.372, 7.801, 5.568], [0.357, 1.833, 5.929], [0.431, 9.479, 4.679], [8.202, 9.602, 2.84], [3.242, 7.271, 4.194], [4.811, 4.121, 7.571], [9.449, 0.175, 8.731], [0.471, 5.899, 6.244], [3.149, 4.944, 1.664], [7.934, 0.093, 5.872], [2.547, 2.56, 9.182], [7.34, 0.553, 0.362], [8.614, 1.993, 3.147], [8.311, 4.231, 5.505], [9.718, 2.758, 0.15], [1.022, 7.47, 1.704], [5.427, 1.958, 4.397], [9.262, 7.013, 3.937], [8.586, 6.411, 0.709], [4.927, 8.478, 1.662]], "N": [[10.26, 3.028, 2.21], [10.498, 7.634, 5.415], [2.484, 6.128, 5.867], [2.366, 9.128, 4.129], [1.332, 1.159, 4.233], [2.732, 0.423, 9.617]], "O": [[2.901, 4.293, 8.254], [8.189, 9.784, 9.973], [7.239, 6.898, 9.931], [9.525, 4.899, 7.088], [1.866, 1.153, 1.477], [7.125, 3.371, 3.997], [1.931, 3.702, 2.923], [7.412, 5.046, 1.475], [9.361, 2.619, 4.945], [6.549, 9.801, 1.652], [7.955, 8.746, 4.676], [5.969, 4.607, 9.313], [2.707, 8.22, 9.366], [9.954, 5.134, 4.45], [7.044, 0.668, 3.843], [4.213, 0.703, 3.197], [5.42, 10.045, 8.97], [3.136, 7.435, 1.97], [6.154, 9.652, 6.372], [4.956, 3.035, 2.5], [1.494, 6.127, 3.291], [9.413, 0.088, 4.334], [8.326, 1.739, 9.62], [10.592, 0.969, 10.353], [9.304, 1.23, 7.007], [4.572, 6.359, 8.322], [1.457, 1.697, 7.678], [7.98, 7.632, 2.207], [3.256, 9.647, 7.329], [10.084, 6.04, 2.11], [3.951, 5.347, 3.514], [8.917, 0.391, 1.755], [5.054, 8.015, 10.46], [8.406, 9.641, 7.485], [1.147, 9.117, 0.538], [4.918, 5.592, 0.868], [7.78, 2.452, 1.269], [0.788, 3.377, 9.956], [9.285, 4.74, 10.159], [0.445, 9.696, 8.747], [5.554, 1.409, 0.188], [1.689, 5.753, 0.563], [10.249, 8.609, 2.874], [7.509, 6.071, 4.714], [5.376, 7.601, 3.523], [6.808, 4.3, 6.825], [3.942, 0.903, 5.565], [6.43, 1.444, 6.243], [1.018, 6.763, 8.149], [10.431, 7.182, 10.462], [4.508, 2.234, 8.189], [0.784, 10.442, 6.374], [7.121, 7.188, 7.293], [1.059, 3.772, 5.785], [4.427, 7.667, 5.885], [3.919, 10.004, 0.942], [3.45, 3.236, 0.364], [4.529, 3.559, 5.564]], "Sc": [[6.993, 8.742, 8.653], [2.771, 4.277, 4.901], [0.591, 5.325, 9.647]], "Y": [[6.094, 5.285, 3.155], [6.018, 3.538, 0.482], [7.862, 5.394, 8.375]]}}, "run_times": ["melt and quench on the learned potential PET-MAD-S 1.6 (with VASP's single points, to correct its pressure), 6 runs (98 to 101 atoms): 4,717 to 7,023 s each on 4 vCPUs (AMD EPYC, Intel Xeon).", "r²SCAN+rVV10 relaxation in VASP, 6 runs (98 to 101 atoms): 639 to 2,450 s each on 16 vCPUs (AMD EPYC).", "r²SCAN response to a field in VASP, 4 runs (98 to 101 atoms): 1,404 to 2,978 s each on 16 vCPUs (AMD EPYC, Intel Xeon).", "r²SCAN+rVV10 force constants in VASP, 4 runs (98 to 101 atoms): 682 to 1,915 s each on 16 vCPUs (AMD EPYC).", "r²SCAN+rVV10 elastic constants in VASP, 6 runs (98 to 101 atoms): 855 to 3,315 s each on 16 vCPUs (AMD EPYC).", "HSE06 levels in VASP, 4 runs (98 to 101 atoms): 245 to 401 s each on 16 vCPUs (AMD EPYC, Intel Xeon).", "r²SCAN optical spectrum in VASP, 4 runs (98 to 101 atoms): 664 to 1,474 s each on 16 vCPUs (AMD EPYC)."]}